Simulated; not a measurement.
{"formula": "Be2C", "space_group": "Fm-3m", "property": "lattice thermal conductivity", "of": {"temperature_K": 300}, "method": {"name": "the phonons' Boltzmann equation with three-phonon, four-phonon and isotope scattering, and wave-like tunnelling between branches, on forces from r²SCAN", "program": "The DFT code, phono3py 4.13 and FourPhonon 1.3, with our own scripts for the force constants", "known_error": "In our test of r²SCAN near 300 K on 44 crystals that are bonded in three dimensions, it lay typically 13% above single crystals' measured values and 50% above polycrystals', and one in ten was off by a factor of 2."}, "notes": ["The conductivity is a mean over directions, for the perfect lattice as it is at 0 K, whether or not that survives to this temperature.", "The force constants were fitted to the forces in 70 randomly displaced supercells, with Born charges found by perturbation theory with r²SCAN.", "The strongest bonds set the cubic forces' share, which says little of a loosely held atom.", "The carriers' medians are weighted by the heat that each mode carries, and that of the free path needn't be the product of the other two. These medians follow whichever modes still carry the heat, so more scattering can raise them.", "Branches are counted from the lowest at each wavevector.", "The phonons' mesh has 4,913 wavevectors, and a listed mode's share of the heat is that of all its equivalent wavevectors together. The modes nearest Γ also stand for the longer waves that the mesh misses, so their shares, and those of the lowest frequencies, depend on the mesh.", "Tunnelling between branches is in the conductivity, and is left out of the shares of the heat and of the medians.", "The grains' walls are taken to scatter every phonon.", "Wavevectors q are in the reciprocal axes of the conventional cell.", "The remaining notes are on the crystal's structure and ground state.", "The gap in r²SCAN is typically 20 to 30% too narrow, by our tests."], "values": {"conductivity_W_per_m_K": 110, "isotopically_pure_conductivity_W_per_m_K": 110, "conductivity_in_100_nm_grains_W_per_m_K": 64, "frequency_below_which_heat_is_carried_in_100_nm_grains_cm-1": {"50%": 419, "90%": 633}, "percent_of_heat_by_the_lowest_three_branches_in_100_nm_grains": 79, "lattice_thermal_diffusivity_mm2_per_s": 35, "isochoric_heat_capacity_MJ_per_m3_K": 3.13, "heat_carriers": {"median_free_path_nm": 61, "median_speed_km_per_s": 8.6, "median_lifetime_ps": 6.8, "percent_of_heat_capacity_that_carries_half_the_heat": 3.9}, "frequency_below_which_heat_is_carried_cm-1": {"50%": 380, "90%": 604}, "percent_of_heat_by_frequency_cm-1": {"0 to 100": 6, "100 to 200": 15, "200 to 300": 14, "300 to 400": 20, "400 to 500": 22, "500 to 600": 12, "600 to 700": 9, "over 700": 2}, "percent_of_heat_by_branch": {"1": 15, "2": 34, "3": 37, "4": 8, "5": 2, "6": 2, "7 to 9": 3}, "modes_that_carry_the_most_heat": [{"branch": 3, "at": "q = (2/17, 0, 0)", "equivalent_wavevectors": 6, "frequency_cm-1": 141, "speed_km_per_s": 15, "lifetime_ps": 37, "percent_of_heat": 3.3}, {"branch": 2, "at": "q = (2/17, 2/17, 0)", "equivalent_wavevectors": 12, "frequency_cm-1": 140, "speed_km_per_s": 11, "lifetime_ps": 38, "percent_of_heat": 2.7}, {"branch": 3, "at": "q = (1/17, 1/17, 1/17)", "equivalent_wavevectors": 8, "frequency_cm-1": 109, "speed_km_per_s": 14, "lifetime_ps": 24, "percent_of_heat": 2.6}, {"branch": 2, "at": "q = (1/17, 1/17, 1/17)", "equivalent_wavevectors": 8, "frequency_cm-1": 81, "speed_km_per_s": 10, "lifetime_ps": 38, "percent_of_heat": 2.2}, {"branch": 1, "at": "q = (1/17, 1/17, 1/17)", "equivalent_wavevectors": 8, "frequency_cm-1": 81, "speed_km_per_s": 10, "lifetime_ps": 38, "percent_of_heat": 2.2}, {"branch": 2, "at": "q = (3/17, 3/17, 1/17)", "equivalent_wavevectors": 24, "frequency_cm-1": 210, "speed_km_per_s": 10, "lifetime_ps": 21, "percent_of_heat": 2.0}, {"branch": 3, "at": "q = (3/17, 1/17, 1/17)", "equivalent_wavevectors": 24, "frequency_cm-1": 222, "speed_km_per_s": 14, "lifetime_ps": 8.5, "percent_of_heat": 1.9}, {"branch": 3, "at": "q = (5/17, 1/17, 1/17)", "equivalent_wavevectors": 24, "frequency_cm-1": 348, "speed_km_per_s": 14, "lifetime_ps": 11, "percent_of_heat": 1.7}], "heat_capacity_weighted_anharmonic_linewidth_percent_of_frequency": 0.46, "cubic_forces_at_classical_thermal_displacements_percent_of_harmonic": 13, "four_phonon_percent_of_heat_carrying_phonons_scattering": 8, "tunnelling_percent_of_conductivity": 1}, "measured": ["Measured: thermal conductivity 21 W/(m K) (CaF2 type).", "Measured: thermal conductivity 21 W/(m K) (cubic, 293 K)."], "structure": {"cell": {"a": 4.321}, "sites": [["Be", "8c", 0.25, 0.25, 0.25], ["C", "4a", 0, 0, 0]], "relaxed_in": "r²SCAN", "starting_structure": "a measured one from the Crystallography Open Database"}, "ground_state": {"method": "r²SCAN", "program": "dft", "energy_above_hull_meV_per_atom": 0, "magnetic_order": "none"}, "notes_on_the_results": {"notes": ["The conductivity would be 10% higher without four-phonon scattering, and 2% lower in the relaxation-time approximation.", "Our own correction for the longest sound waves, which phono3py's mesh samples poorly, gives 6% of the conductivity.", "By the fitted force constants, the lowest optical mode at Γ is 642 cm⁻¹, with 60% of its kinetic energy on C and 40% on Be; and the lowest mode of the waves that double the cell, at X, is 401 cm⁻¹, moving the atoms mostly across the wavevector, with 100% of its kinetic energy on Be.", "A separate calculation of its harmonic spectrum, by frozen waves, found no imaginary mode at its own wavevectors."]}, "run_times": {"this_property": ["Drawing of randomly displaced supercells: 1 s on 4 vCPUs (AMD EPYC).", "r²SCAN single point, 70 runs: from 3 s (21 atoms, 36 k-points) to 10 s (27 atoms, 3×3×3 k-mesh) on 4 vCPUs, summing to 6.5 min.", "r²SCAN single point, 4 runs (30 atoms): from 3 s to 6 s (both of those: 90 k-points) on 16 vCPUs (AMD EPYC), summing to 18 s.", "r²SCAN DFPT permittivity and Born charges with their ground state (3 atoms, 432 k-points, further k-points of its own for the field's response): 7 s on 4 vCPUs (AMD EPYC).", "phono3py and FourPhonon, phonon Boltzmann transport with three-phonon scattering and randomly sampled four-phonon processes, after a fit of force constants to given forces (3 atoms, 4,913 three-phonon q-points): 1.7 min on 16 vCPUs (AMD EPYC).", "Together these used 58 vCPU-minutes."]}}